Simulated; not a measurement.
{"formula": "LaCo", "space_group": "R-3m", "property": "magnetic ordering temperature, exchange couplings and magnons", "method": {"name": "r²SCAN linear response, with a classical Monte Carlo", "program": "The DFT code and UppASD 6.0.2"}, "notes": ["The spins are turned slightly, with all the electrons free to relax, and the energy is mapped on E = −Σ J e·e over pairs of unit vectors, so a positive J favours parallel spins.", "The Curie–Weiss temperature is much rougher than an ordering temperature, and can have the wrong sign where couplings compete.", "A coupling's neighbours are the number of such pairs that an atom of its first site has, on average.", "The remaining notes are on the crystal's structure and ground state.", "r²SCAN puts the magnetic metals Cr, Fe and Co too low in energy beside many of their compounds, so one that has been made can seem unstable, most of all where that element is among its competing phases.", "r²SCAN+rVV10 can give a metal moments that are too large, or that the real one lacks, and can choose the wrong order."], "caution": "Some of these results are doubtful; see the notes after them.", "structure": {"cell": {"a": 4.009, "c": 21.716}, "sites": [["La", "6c", 0, 0, 0.092], ["Co", "6c", 0, 0, 0.3332]], "relaxed_in": "r²SCAN+rVV10", "starting_structure": "a calculated one from the Open Quantum Materials Database"}, "values": {"curie_temperature_K": 1270, "mean_field_temperature_K": 2060, "curie_weiss_temperature_K": 2060, "model_keeps_the_order": true, "magnon_bandwidth_meV": 1010, "mean_spins_with_what_they_induce_μB": {"Co": 1.98}, "chief_couplings": [{"pair": "Co–Co", "distance_Å": 2.31, "neighbours": 3, "J_meV": 154.9}, {"pair": "Co–Co", "distance_Å": 4.01, "neighbours": 6, "J_meV": 3.9}, {"pair": "Co–Co", "distance_Å": 4.63, "neighbours": 3, "J_meV": -7.3}, {"pair": "Co–Co", "distance_Å": 6.12, "neighbours": 6, "J_meV": 5.4}, {"pair": "Co–Co", "distance_Å": 7.6, "neighbours": 3, "J_meV": 1.8}, {"pair": "Co–Co", "distance_Å": 7.6, "neighbours": 6, "J_meV": -0.4}]}, "ground_state": {"method": "r²SCAN+rVV10", "program": "dft", "energy_above_hull_meV_per_atom": 54, "magnetic_order": "ferromagnetic"}, "notes_on_the_results": {"notes": ["In this calculation it is a metal. The moment on La (0.43 μB) counts as induced, and not as a spin. Induced moments are by Hirshfeld's partitioning.", "All of one atom's couplings add up to: Co +533 meV. The model fades them out between 12 and 24 Å, and each sum is of the faded ones, though the chief couplings are given whole.", "In the model this order is stable against every small turn, so no spiral, canting or other order lies lower.", "The magnons are from linear spin-wave theory without anisotropy, and the stiffness D of ħω = Dq² is 1160 meV Å², the geometric mean of three principal values that run from 690 to 1500. That is an exchange stiffness A of 18 pJ/m. But the long waves depend too much on distant couplings for that to be given as a value. The higher magnons would be broadened by the electrons' spin flips.", "The response is on a k-mesh of 864 points, with a smearing of 0.1 eV.", "A metal's distant couplings converge slowly. In our test on 142 metals of up to 16 atoms, by the force theorem, a k-mesh 1.5 times as fine, with the couplings faded out by 36 Å, changed the mean-field temperature by a median 1%. It changed those stiffnesses and magnon speeds that we would give as values by a median 3%, and one in ten by over 14%, and it reversed the order's stability against small turns in 9 of the metals.", "The remaining notes are on the crystal's structure and ground state.", "The crystal's strongest bonds, judged by their lengths, formed layers before its relaxation, and now form a three-dimensional network.", "The crystal lies 54 meV per atom above another structure of this formula, one from our own calculations in space group P6_3/mmc."]}, "run_times": {"this_property": ["r²SCAN single point (4 atoms, 196 k-points, spin-polarised, light settings): 5 s on 4 vCPUs (AMD EPYC).", "r²SCAN single point with exchange couplings (4 atoms, 864 k-points, spin-polarised): 9.1 min on 4 vCPUs (Intel Xeon).", "UppASD, classical Heisenberg Monte Carlo temperature scan with the model's ground state and spin waves (2 spins and 1,159 couplings per cell, supercells of some thousands of spins): 3.4 min on 4 vCPUs (AMD EPYC).", "Together these used 50 vCPU-minutes."]}}